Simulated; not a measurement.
{"formula": "Ba6RhPt2Ag", "space_group": "R3", "property": "relaxed structure and formation energy", "method": {"name": "r²SCAN", "program": "our DFT code", "known_error": "On alloys and other crystals with few anions or none in our tests, it missed measured formation enthalpies by 0.05 eV per atom and volumes by 1.5% on average. Its competing phases and elements may have used any of our builds. Put on one zero, their energies agreed within 0.13 meV per atom in nine of ten, but about one magnetic run in fifty ended in another state."}, "notes": ["A learned potential took the relaxation's first steps, and DFT finished it. No distortion of lower symmetry was looked for, except any that an order of spins or orbitals brings, so the crystal may be unstable against one.", "The values with spin–orbit coupling rest on a further run, with no atom moved. All the others leave it out. In our tests on six compounds, our DFT code and VASP differed by 0.01 eV per atom on average in the coupling's effect on the formation energy.", "The hull is built from a list of measured and predicted phases of these elements, in the same method. Most of those were relaxed by a learned potential and then loosely by DFT, which in a few left the potential's cell as it was.", "In our tests the cohesive energies of 22 transition metals missed by 0.4 eV per atom on average, and a compound carries its elements' errors in proportion.", "The states at the Fermi level are averaged over about 0.1 eV.", "A label such as Ba1 counts that element's sites, in the structure's order.", "The formation energy is relative to bcc Ba, fcc Rh, fcc Pt and fcc Ag.", "Our list of phases has no other structure of this formula, so none was compared."], "structure": {"cell": {"a": 7.887, "c": 22.274}, "sites": [["Ba", "9b", -0.0005, 0.3313, 0], ["Ba", "9b", 0.0452, 0.6944, 0.826], ["Rh", "3a", 0, 0, 0.0736], ["Pt", "3a", 0, 0, 0.2541], ["Pt", "3a", 0, 0, 0.7455], ["Ag", "3a", 0, 0, 0.5695]], "relaxed_in": "r²SCAN", "before_relaxation": {"source": "a calculated one from the Alexandria database", "space_group": "R3", "cell": {"a": 7.967, "c": 22.45}, "sites": [["Ba", "9b", 0.0011, 0.3317, 0], ["Ba", "9b", 0.0412, 0.6937, 0.8266], ["Rh", "3a", 0, 0, 0.0748], ["Pt", "3a", 0, 0, 0.2532], ["Pt", "3a", 0, 0, 0.7448], ["Ag", "3a", 0, 0, 0.5713]]}}, "values": {"formation_energy_eV_per_atom": -0.469, "energy_above_hull_meV_per_atom": 64, "cohesive_energy_eV_per_atom": 3.66, "band_gap_eV": 0.0, "states_at_fermi_level_per_eV_per_atom": 0.6, "unenhanced_sommerfeld_coefficient_mJ_per_K2_per_mol_of_atoms": 1.41, "density_g_per_cm3": 5.92, "volume_Å3_per_atom": 40.0, "magnetic_order": "none", "formation_energy_with_spin_orbit_eV_per_atom": -0.436, "band_gap_with_spin_orbit_eV": 0.0, "states_at_fermi_level_with_spin_orbit_per_eV_per_atom": 0.62, "dimensions_of_bonding": 3, "is_polar": true, "nearest_neighbours_Å": {"Ba–Rh": 3.06, "Ba–Pt": 3.16, "Ba–Ag": 3.38}, "neighbours": {"Ba1": "1 Rh at 3.09 Å, 2 Pt at 3.16 and 3.17 Å and 1 Ag at 3.41 Å", "Ba2": "1 Rh at 3.06 Å, 2 Pt at 3.16 and 3.19 Å and 1 Ag at 3.38 Å", "Rh": "6 Ba (3 at 3.06 and 3 at 3.09 Å) [octahedron, angles 85 to 94°]", "Pt1": "6 Ba (3 at 3.17 and 3 at 3.19 Å) [octahedron, angles 81 to 96°]", "Pt2": "6 Ba at 3.16 Å [octahedron, angles 84 to 93°]", "Ag": "6 Ba (3 at 3.38 and 3 at 3.41 Å)"}, "shortest_distances_of_other_pairs_Å": {"Pt–Ag": 3.92}, "lowest_mixture_of_other_formulas": [{"formula": "Ba2Pt", "space_group": "R-3m", "share_of_atoms": 0.6, "formation_energy_eV_per_atom": -0.723, "structure_is_from": "Alexandria"}, {"formula": "BaAg2", "space_group": "P6/mmm", "share_of_atoms": 0.15, "formation_energy_eV_per_atom": -0.291, "structure_is_from": "the Materials Project"}, {"formula": "BaRh", "space_group": "R-3m", "share_of_atoms": 0.15, "formation_energy_eV_per_atom": -0.223, "structure_is_from": "Alexandria"}, {"formula": "Ba3Rh", "space_group": "C2/m", "share_of_atoms": 0.1, "formation_energy_eV_per_atom": -0.224, "structure_is_by_analogy": true}], "energy_above_that_mixture_meV_per_atom": 64}, "notes_on_the_results": {"notes": ["The BaAg₂ in the mixture lies 7 meV per atom below a measured form, which is in space group Imma (COD 2009180).", "No lower state came from starting with parallel spins."]}, "run_times": {"relaxation_and_ground_state": ["The learned potential PET-MAD, first guess at the structure, which DFT may not use (10 atoms): 18 s on 4 vCPUs (AMD EPYC).", "Our DFT code, r²SCAN single point, 2 runs (10 atoms): 15 s (98 k-points, light settings) and 30 s (3×3×3 k-mesh, spin-polarised) on 4 vCPUs (AMD EPYC).", "Our DFT code, r²SCAN single point, 2 runs (10 atoms, 98 k-points, spin-polarised, light settings): 13 s each on 16 vCPUs (AMD EPYC).", "Our DFT code, r²SCAN relaxation, 2 runs (10 atoms): 16 s (245 k-points, 2 steps) and 25 s (100 k-points, 7 steps) on 16 vCPUs (AMD EPYC).", "Our DFT code, r²SCAN single point with band energies (10 atoms, 5×5×5 k-mesh, bands at 112 k-points): 24 s on 16 vCPUs (AMD EPYC).", "Our DFT code, r²SCAN single point with density of states (10 atoms, 4×4×4 k-mesh, 8×8×8 k-mesh for the density of states): 19 s on 16 vCPUs (AMD EPYC).", "Our DFT code, r²SCAN+SOC single point with density of states (10 atoms, 4×4×4 k-mesh, 8×8×8 k-mesh for the density of states): 53 s on 16 vCPUs (AMD EPYC).", "Together these used 48 vCPU-minutes."]}}